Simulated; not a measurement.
{"formula": "Y2MnIr3Ge4", "space_group": "P-4m2", "property": "Bader charges", "method": {"name": "r²SCAN, with Bader's analysis of the density", "program": "our DFT code", "known_error": "In our tests on over 100 crystals, our DFT code's and VASP's mean charges of an element differed by 0.01 e in the median, and by about 0.3 e at most, in perchlorates, where our DFT code's match a calculation with all the electrons."}, "notes": ["Sites are numbered by element in the order of the structure's list, and are given only where an element's atoms differ by 0.05 e or more.", "A Bader charge is not an oxidation state: in a salt it's usually smaller, and in an alloy it also counts how the atoms share the space.", "Our own script averages the atoms' charges, and gives any maximum of the density on a bond between two like atoms of a non-metal or metalloid to those atoms.", "Electrons between the atoms, as in an electride, count as an atom's unless the density has a maximum there.", "The values leave out spin–orbit coupling.", "The remaining notes are on the crystal's structure and ground state.", "r²SCAN can give a metal moments that are too large, or that the real one lacks, and can choose the wrong order."], "values": {"mean_charges_e": {"Y": 1.8, "Mn": 0.6, "Ir": -1.43, "Ge": 0.02}, "charges_of_unlike_sites_e": {"Ir1": -1.28, "Ir2": -1.5, "Ge1": 0.37, "Ge2": 0.38, "Ge3": -0.33}, "mean_basin_volumes_Å3": {"Y": 15.3, "Mn": 13.1, "Ir": 23.6, "Ge": 16.1}}, "structure": {"cell": {"a": 4.137, "c": 10.442}, "sites": [["Y", "2g", 0, 0.5, 0.2542], ["Mn", "1a", 0, 0, 0], ["Ir", "1b", 0.5, 0.5, 0], ["Ir", "2g", 0, 0.5, 0.6277], ["Ge", "1c", 0.5, 0.5, 0.5], ["Ge", "1d", 0, 0, 0.5], ["Ge", "2g", 0, 0.5, 0.8601]], "relaxed_in": "r²SCAN", "starting_structure": "a calculated one from the Alexandria database"}, "ground_state": {"method": "r²SCAN", "program": "our DFT code", "energy_above_hull_meV_per_atom": 43, "magnetic_order": "antiferromagnetic"}, "run_times": {"this_property": ["Our DFT code, r²SCAN single point with Bader charges (20 atoms, 240 k-points, spin-polarised): 2.0 min on 16 vCPUs (AMD EPYC)."]}}